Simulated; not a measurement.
{"material": "amorphous SnO₂", "defect": "Br in place of O", "method": "These results are calculated by density functional theory, in the hybrid HSE06 unless a key names another functional. The film is modelled by 6 periodic cells, with no surface, which were chosen from 8 for a low energy and a wide gap. First the learned potential PET-MAD-S 1.6 quenched them from the melt at about 60 K/ps, with springs to keep hot anions from pairing. r²SCAN then aged each by keeping whichever of over 100 local disturbances lowered it, and r²SCAN+rVV10 relaxed it to zero stress. Plain r²SCAN then relaxed its atoms once more. Each site is a random O atom of a cell. The film only relaxes about the defect, and isn't melted or annealed with it, so an impurity that was there during growth may be bonded otherwise. Our plane-wave PAW DFT code relaxed each charge at fixed volume and spin, first in r²SCAN (500 eV) from distorted starts and from the neighbouring charges' structures, and then in HSE06 (450 eV) from the best of those, at the k-point (¼, ¼, ¼), with Γ too for the band edges. Spin–orbit coupling and zero-point motion are left out. Charged cells have Kumagai and Oba's correction, and vertical levels that of Gake et al., both in our own code, with the film's dielectric constants from perturbation theory in r²SCAN, at Γ in one to three of its cells.", "known_error": "In our tests, mostly on vacancies, H and main-group guests in oxides and nitrides, a site's thermodynamic level in HSE06 moved by 0.05 eV in VASP at the same structures (root mean square), by 0.2 in a cell four times as large, and by 0.2 with 60% more starts, which moved a mean of six sites by 0.1. Most hardly moved, and a few by 1 eV or more. Those starts moved HSE06's vertical levels by 0.4 eV, and formation energies in both HSE06 and r²SCAN by 0.2, apart from two sites in Si₃N₄. Where we compared them, HSE06's gaps of such cells lay from about 1.5 eV under measured ones (SiO₂ and AlN) to about 1 over (Nb₂O₅), so whether a level near an edge is in a real film's gap isn't settled.", "check_against_measurements": "In HSE06, eleven vertical levels in amorphous oxides were 0.9 eV from measured absorption, photoemission and detrapping energies (root mean square), which misses our bar of 0.6, though an absorption also has the attraction that these leave out. The error in a change was 1.2 eV, against 2.1 for predicting none. HSE06's thermodynamic levels in two silicate glasses failed against redox potentials in melts: under 80% of pairs were in order, and changes were worse than predicting none. A melt compensates each charge and these cells don't, and the errors follow the defect's charge, by about 1 eV for each unit.", "definitions": "A level is the Fermi level at which two relaxed charges are equal in energy, whatever barrier lies between them. A vertical level keeps the atoms of its first charge, and has no attraction between electron and hole. Each method's edges are its own highest filled and lowest empty levels of the same cell with nothing added. They can be tail states, and they and the film's own traps can lie on the miscoordinated atoms that a fast quench leaves. U is the level at which a charge gains an electron less that at which it loses one. It is given only at sites where every carrier is on or beside the defect, so its mean needn't be the difference of the mean levels. A carrier counts as spread if under about half of it lies in a sphere of 15 atoms' volume. So small a cell can't hold a shallow, hydrogen-like state. A state with no unpaired electron is spin-restricted. Each method has its own state of each charge, which is the lowest that it found, except that one with a spread carrier has to be 0.7 eV lower to count, and one with a carrier trapped elsewhere 0.5 eV. Charges that weren't tried can be lower, as the film itself can trap further carriers. A bond is any contact within 0.45 Å of the covalent radii's sum that no third atom bridges at over 80°. Formation energies have the Fermi level at the method's own valence edge, and exchange atoms with solid Br₂ and O₂ molecules. They leave out what the glass itself gained, where undoing the defect shows a gain.", "charges_tried": ["+1", "0", "−1"], "sites": 6, "levels": [{"charges": "+1/0", "above_valence_edge_in_hse06_ev": {"mean": 2.69, "sites": 1}, "below_conduction_edge_in_hse06_ev": {"mean": -0.39, "sites": 1}, "above_valence_edge_by_site_in_hse06_ev": [null, null, null, null, 2.69, null], "above_valence_edge_in_r2scan_ev": {"mean": 1.84, "sites": 1}, "notes_on_hse06": ["At 5 of the 6 sites there is no value, as a carrier is spread over the cell at charge 0.", "At 1 of the 6 sites it lies above the conduction edge, so charge 0 is at best metastable.", "At 1 of the 6 sites a carrier lies mainly on the film's atoms beyond the defect's first neighbours at charge 0, in a trap that the film has anyway or that the defect made."]}, {"charges": "0/−1", "above_valence_edge_in_hse06_ev": {"mean": 2.62, "sites": 1}, "below_conduction_edge_in_hse06_ev": {"mean": -0.32, "sites": 1}, "above_valence_edge_by_site_in_hse06_ev": [null, null, null, null, 2.62, null], "above_valence_edge_in_r2scan_ev": {"mean": 1.87, "sites": 1}, "notes_on_hse06": ["At 3 of the 6 sites there is no value, as a carrier is spread over the cell at charge 0 and −1.", "At 2 of the 6 sites there is no value, as a carrier is spread over the cell at charge 0.", "At 1 of the 6 sites it lies above the conduction edge, so charge −1 is at best metastable.", "At 1 of the 6 sites a carrier lies mainly on the film's atoms beyond the defect's first neighbours at charge 0 and −1, in a trap that the film has anyway or that the defect made."]}, {"charges": "+1/−1", "above_valence_edge_in_hse06_ev": {"mean": 2.86, "standard_deviation": 0.19, "sites": 3}, "below_conduction_edge_in_hse06_ev": {"mean": -0.57, "standard_deviation": 0.24, "sites": 3}, "above_valence_edge_by_site_in_hse06_ev": [null, null, 2.91, 3.02, 2.65, null], "above_valence_edge_in_r2scan_ev": {"mean": 2.0, "standard_deviation": 0.14, "sites": 3}, "notes_on_hse06": ["At 3 of the 6 sites there is no value, as a carrier is spread over the cell at charge −1.", "At 3 of the 6 sites it lies above the conduction edge, so charge −1 is at best metastable.", "At 3 of the 6 sites a carrier lies mainly on the film's atoms beyond the defect's first neighbours at charge −1, in a trap that the film has anyway or that the defect made."]}], "states_in_hse06": [{"charge": "+1", "sites_where_it_is_the_lowest_of_the_charges_tried_somewhere_in_the_gap": 6, "sites_by_unpaired_electrons": {"0": 6}, "bonds_of_the_added_Br": {"Sn": {"mean_number": 2.3, "mean_length_angstrom": 2.62}}, "formation_energy_in_r2scan_ev": {"mean": 2.2, "standard_deviation": 0.74, "sites": 6}}, {"charge": "0", "sites_by_where_its_carriers_lie": {"some spread over the cell": 5, "some trapped elsewhere in the film": 1}, "sites_where_it_is_the_lowest_of_the_charges_tried_somewhere_in_the_gap": 0, "sites_by_unpaired_electrons": {"1": 1}, "sites_by_element_with_most_spin": {"Sn": 1}, "spin_on_the_added_Br_where_the_state_has_unpaired_electrons": {"mean": 0.0, "sites": 1}, "bonds_of_the_added_Br": {"Sn": {"mean_number": 2.0, "mean_length_angstrom": 2.51}}, "formation_energy_in_r2scan_ev": {"mean": 4.99, "sites": 1}}, {"charge": "−1", "sites_by_where_its_carriers_lie": {"some spread over the cell": 3, "some trapped elsewhere in the film": 3}, "sites_where_it_is_the_lowest_of_the_charges_tried_somewhere_in_the_gap": 0, "sites_by_unpaired_electrons": {"0": 3}, "bonds_of_the_added_Br": {"Sn": {"mean_number": 2.0, "mean_length_angstrom": 2.65}}, "formation_energy_in_r2scan_ev": {"mean": 6.24, "standard_deviation": 0.64, "sites": 3}}], "film": {"cells": 6, "atoms_in_a_cell": {"O": 70, "Sn": 35}, "atoms_of_all_its_cells_by_number_of_bonds_in_r2scan": {"O": {"2": 32, "3": 369, "4": 19}, "Sn": {"5": 31, "6": 161, "7": 18}}, "density_in_r2scan_rvv10_g_per_cm3": 6.65, "static_dielectric_constant_in_r2scan": 14.85, "electronic_dielectric_constant_in_r2scan": 4.44, "gap_in_hse06_ev": 2.31, "gap_in_r2scan_ev": 1.22, "cells_found_to_trap_one_hole_stably_with_nothing_added_in_hse06": "6 of 6", "level_of_that_hole_above_valence_edge_in_hse06_ev": {"mean": 0.95, "standard_deviation": 0.16, "sites": 6}, "cells_found_to_trap_one_electron_stably_with_nothing_added_in_hse06": "0 of 6"}, "run_times": ["a batch of r²SCAN relaxations in our DFT code, 71 runs (105 atoms): 14 to 592 s each on 16 vCPUs (AMD EPYC, Intel Xeon).", "a batch of r²SCAN single points in our DFT code, 6 runs (105 atoms): 9 to 14 s each on 16 vCPUs (AMD EPYC).", "a batch of HSE06 relaxations in our DFT code, 33 runs (2 to 105 atoms): 22 to 1,592 s each on 16 vCPUs (AMD EPYC).", "a batch of HSE06 single points in our DFT code, 6 runs (105 atoms): 34 to 45 s each on 16 vCPUs (AMD EPYC)."]}